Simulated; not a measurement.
{"formula": "LiMg2InSe4", "space_group": "Pmn2_1", "property": "point defect", "of": {"defect": "Sn on In's site"}, "method": {"name": "r²SCAN+rVV10 supercell at one k-point, searched from several starting structures in PBEsol, corrected for its size, and set against HSE06's band edges", "program": "VASP 6.6.1, with our DFT code for the band edges and the permittivity, and pydefect 0.10.1 for the correction"}, "notes": ["Charges from +1 to −1 were calculated, in a supercell of 48 atoms whose images lie 9.9 Å apart. There, at one mean-value k-point, away from Γ, VASP relaxed nine defect structures with PBEsol, and then, with r²SCAN+rVV10, the best at each charge that the defect held. A relaxation stops, often at its first step in the second functional, once it is predicted to gain under 4 meV more in the first or 8 meV in the second, and that gain is counted. One that runs out of steps may have up to 50 meV left. The size correction (after Kumagai and Oba) uses a static permittivity of 7.0 to 7.6 by axis.", "The remaining notes are on the crystal's structure and ground state.", "The gap in r²SCAN+rVV10 is typically 20 to 30% too narrow, by our tests."], "caution": "Some of these results are doubtful; see the notes after them.", "values": {"host_band_gap_eV": 3.11, "stable_charges": [1, 0, -1], "transition_levels": [{"charges": "+1/0", "above_valence_band_eV": 2.06, "below_conduction_band_eV": 1.05}, {"charges": "0/-1", "above_valence_band_eV": 2.45, "below_conduction_band_eV": 0.66}], "formation_energy_with_fermi_level_at_valence_band_top_eV": {"+1": -1.29, "0": 0.77, "-1": 3.22}, "formation_energy_with_fermi_level_in_mid_gap_eV": 0.27, "growth_for_these_energies": {"favours_the_defect": "most", "chemical_potentials_from_elements_at_0_K_eV": {"Sn": -0.58, "In": -1.33}, "in_equilibrium_with": ["the phases into which the crystal would decompose, in its place", "solid MgSe from the Materials Project", "solid LiInSe₂ from the Materials Project", "solid SnSe from the Materials Project", "solid Li₂MgSnSe₄ from our own calculations"]}, "unpaired_electrons": {"+1": 0, "0": 1, "-1": 0}, "capture_of_a_carrier": {"charge_before": 0, "captures": "hole", "zero_phonon_line_eV": 2.06, "relaxation_energy_eV": 0.52, "mean_phonon_energy_meV": 26, "huang_rhys_factor": 19.8, "classical_barrier_to_nonradiative_capture_eV": 1.15, "emission_peak_if_radiative_eV": 1.54, "emission_width_at_300_K_eV": 0.4}}, "structure": {"cell": {"a": 8.431, "b": 7.248, "c": 6.813}, "sites": [["Li", "2a", 0, 0.1624, 0], ["Mg", "4b", 0.2486, 0.3324, 0.4988], ["In", "2a", 0, 0.8309, 0.4977], ["Se", "2a", 0, 0.1668, 0.6269], ["Se", "2a", 0, 0.8313, 0.1171], ["Se", "4b", 0.246, 0.3326, 0.1211]], "relaxed_in": "r²SCAN+rVV10", "starting_structure": "a calculated one from the Alexandria database"}, "ground_state": {"method": "r²SCAN+rVV10", "program": "our DFT code", "energy_above_hull_meV_per_atom": 13, "magnetic_order": "none"}, "notes_on_the_results": {"notes": ["Aligned by the mean electrostatic potential, HSE06's valence-band top lies 0.32 eV below r²SCAN+rVV10's, and its conduction-band bottom 0.15 eV above r²SCAN+rVV10's, whose gap is 2.64 eV with the supercell's settings. Unless it is said below, a deep level stays put while those edges move, so its depth changes by that edge's shift.", "At a charge of +1, it has 4 Se at 2.54 Å, where In had 4 Se at 2.59 Å. At a charge of 0, with one unpaired electron and 93% of the atoms' spin on one Sn and four Se, it has 4 Se at 2.68 Å, where In had 4 Se at 2.59 Å. At a charge of −1, it has 4 Se at 2.82 to 3.01 Å, where In had 4 Se at 2.59 Å.", "These energies put the crystal 13 meV per atom above its competing phases of other formulas, which is within the functional's error, so it is taken as level with them, which narrows the chemical potentials' range or fixes them.", "At a charge of 0 the defect can capture a hole from the valence-band top, which frees 2.06 eV. The atoms then move, by 3.0 amu^½ Å in mass-weighted distance, and give 0.52 eV to phonons, so the emission peaks at 1.54 eV. Of that relaxation, 0.11 eV is the correction for the cell's size, mostly for the ions' polarisation beyond it. The motion and its forces are only those within the cell. By the forces that set off that motion, the phonons' mean energy is 26 meV, and so the Huang–Rhys factor is 20. That makes the band 0.27 eV wide at half its height in the cold, and 0.40 eV at 300 K. The two states' parabolas cross 1.2 eV up, which is the classical barrier to capture without light. Any error in HSE06's gap passes into these energies. Stiff modes rule the phonons' mean energy, so the Huang–Rhys factor is a lower bound. In our tests in GaN, this method's emission peaks were 0.15 to 0.9 eV too low.", "With the Fermi level less than 1.29 eV above the valence-band top its energy is below zero, so it would form until it had pushed the Fermi level back.", "Only the nearest neighbours are listed, so longer bonds may be left out. HSE06 often makes so wide a gap too narrow, by a few tenths of an eV or, in the widest, by over 2 eV, so levels may lie further from one edge or both than is given, and one just inside the true gap may be missed. The edges' error also passes into the formation energies of charged states, and of those with a shallow or localised carrier."], "on_the_method": {"known_error": "Twenty donors' levels were 0.15 eV from measured ones on average, but the seven deeper than 0.1 eV were 0.4 off and the worst 1.4; formation energies were 0.5 eV off for Schottky and Frenkel pairs, nearly all in halides, and a like calculation of neutral oxygen vacancies was 0.8 eV off."}}, "run_times": {"this_property": ["Our DFT code, r²SCAN single point, 2 runs (16 atoms): 16 s (24 k-points) and 33 s (96 k-points) on 4 vCPUs (Intel Xeon).", "Our DFT code, r²SCAN single point with band energies (16 atoms, 24 k-points, bands at 54 k-points): 28 s on 16 vCPUs (Intel Xeon).", "Our DFT code, r²SCAN single point with band energies, 2 runs (16 atoms, bands at 4 k-points): 20 s (24 k-points) and 26 s (54 k-points) on 4 vCPUs (Intel Xeon).", "Our DFT code, HSE06 single point with band energies (16 atoms, 36 k-points, bands at 2 k-points): 3.5 min on 16 vCPUs (Intel Xeon).", "Our DFT code, r²SCAN DFPT Γ-point phonons, permittivity and Born charges with their ground state (16 atoms, 36 k-points, further k-points of its own for the field's response): 2.1 min on 16 vCPUs (Intel Xeon).", "pydefect, finite-size charge corrections, 10 runs: 2 to 3 s each on 4 vCPUs (AMD EPYC), summing to 27 s.", "Its runs, timed or not, include those on the perfect crystal, and any on an element, but not those behind its hull of competing phases."]}}